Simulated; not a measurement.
{"material": "amorphous SiO₂/largely crystalline HfO₂ with an oxide layer of 50% Ca and 50% Sn", "family": "dipole layers between amorphous silica and largely crystalline hafnia", "design": {"dopant": "Sn", "codopant": "Ca", "share": 50}, "added_cations_1e14_per_cm2": {"Ca": 3.63, "Sn": 3.63}, "method": "Learned potentials made this structure. NEP89 quenched the two films, and PET-MAD relaxed them, and then, with every mass set to 25 u, melted the middle of the stack at 5000 K, held it at 3200 K for 4.5 ps, cooled it to 1400 K in 9 ps and then to 100 K, and relaxed it. r²SCAN at 500 eV (PAW, Γ point, dipole correction) then relaxed it for up to 12 steps, towards 0.12 eV/Å. Atoms tagged 0 stayed where the potentials put them, and those tagged 2 moved as one body. The undoped stacks' and crystalline oxides' values were calculated beforehand in the DFT code, with the same PAW files. A threshold shift is the vacuum step of a blank, which is the same stack with a layer of HfO₂, less this stack's.", "check_against_measurements": "This method missed its check: for six elements, differences between mean shifts were 0.32 V off, where 0.25 was allowed and predicting no change gives 0.44. That supports a large change's direction, and not its size. The other quantities are unchecked. No measured shift was compared for Ca. No measured shift was compared for Sn.", "limits": "There is no silicon channel, gate metal or fixed charge, and the layer was put at the interface by hand. The potentials have no explicit long-range electrostatics. PET-MAD's energies favour large dipoles more than r²SCAN's do, so it probably exaggerates differences between layers. The slab's free faces can set its gap. The melt's height is fixed by an assumed volume for each oxide, which the added thickness mostly repeats.", "note": "This is one small glass. Its step scatters from glass to glass by 0.6 to 1.2 V, depending on the layer, so only the mean of many is a prediction. A state's shares are as the DFT code divides it among the atoms, and another division would give other shares.", "zero_of_the_shifts": "The blank only adds HfO₂ to HfO₂, which should shift nothing, yet its vacuum step lies 0.26 ± 0.05 V from that of the stack with no layer, for an unknown cause. So the zero of these shifts is unsure by about that much, and those from the blank were mostly more negative than the measured ones.", "threshold_shift_of_all_cells_V": {"mean": -0.522, "standard_error": 0.074, "cells": 123, "mean_from_the_stack_with_no_layer": -0.273}, "r2SCAN": {"vacuum_step_hafnia_less_silica_eV": -0.567, "slab_gap_eV": 1.508, "highest_filled_state_shares": {"O": 0.94, "Si": 0.04, "Hf": 0.01, "Sn": 0.0, "Ca": 0.01}, "lowest_empty_state_shares": {"O": 0.53, "Si": 0.04, "Hf": 0.01, "Sn": 0.4, "Ca": 0.02}, "threshold_shift_V": -1.06, "largest_force_left_eV_per_angstrom": 1.051, "dopants": {"Ca": {"effective_coordination_number": 4.51, "oxygen_bond_angstrom": 2.322, "share_of_its_oxygens_on_Si": 0.42, "share_of_its_oxygens_on_Hf": 0.63}, "Sn": {"effective_coordination_number": 4.8, "oxygen_bond_angstrom": 2.031, "share_of_its_oxygens_on_Si": 0.47, "share_of_its_oxygens_on_Hf": 0.4}}, "Si_O_Si_bridges": 40, "oxygens_on_one_Si": 16, "O_O_bonds": 0}, "structure_from_the_learned_potentials": {"cell_angstrom": [10.5, 10.5, 29.0], "elements": "O O O Si O Si Si Si O O O O O O Si O Si Si O O O O O O Si O Si O O Si Si Si O Si O O O Si Si O O O O O O O O Si O O O Si O Si O O O O O O Si O Si O Si O Si O Si O Si O O O O O O O Hf O O O O O O Hf Hf Hf O Hf O Hf O O Hf O O O O O O O O O O Hf O O Hf O O O O Hf O Hf Hf O O O O Hf O Hf O O Hf O O O Hf Hf O O Hf Hf Hf Hf O Hf Hf O O Hf Sn O O O Ca Sn O Ca O Sn O O O O O O Ca Sn Ca O", "tags": "10100011111111100111100011000101010111110011101110101110000000100111000011211211212212221111122212121121122211221111222221211221111121222221222111111111111111111111", "positions_angstrom": [[3.559, 5.255, 15.414], [4.009, 0.845, 5.768], [1.346, 3.909, 15.98], [4.506, 9.771, 5.882], [3.148, 3.468, 6.235], [2.521, 4.906, 6.831], [4.71, 5.946, 8.99], [8.479, 2.984, 9.156], [2.252, 2.162, 11.747], [0.261, 7.658, 12.425], [8.119, 1.434, 12.591], [8.544, 9.284, 12.512], [3.144, 10.32, 13.274], [5.98, 5.071, 14.377], [3.857, 2.008, 11.53], [4.399, 2.02, 8.128], [7.486, 9.611, 6.074], [5.309, 3.08, 9.072], [9.225, 7.515, 16.396], [4.174, 0.527, 10.913], [6.157, 10.318, 12.48], [7.993, 0.663, 5.933], [10.472, 0.589, 6.317], [8.596, 8.468, 5.66], [5.266, 9.89, 11.23], [4.361, 6.031, 10.582], [9.773, 7.464, 6.215], [3.448, 8.718, 5.171], [9.188, 4.302, 8.345], [1.505, 2.494, 16.779], [3.411, 1.947, 6.83], [7.246, 5.398, 13.416], [0.634, 7.739, 5.326], [8.899, 2.793, 12.309], [2.069, 1.305, 7.488], [3.16, 6.198, 17.956], [0.403, 6.031, 14.918], [7.638, 10.474, 13.173], [9.946, 8.928, 11.82], [6.877, 2.68, 9.258], [2.666, 6.396, 6.123], [0.243, 10.16, 8.713], [9.557, 8.405, 10.281], [4.477, 3.08, 10.452], [8.059, 4.119, 12.803], [9.349, 5.873, 6.143], [6.045, 9.779, 9.81], [9.377, 6.113, 15.539], [1.431, 7.678, 9.631], [8.902, 1.745, 8.211], [5.641, 4.659, 8.653], [9.834, 4.478, 6.856], [0.389, 10.245, 11.693], [5.02, 6.818, 11.874], [9.084, 3.063, 10.666], [1.863, 9.152, 7.011], [10.144, 7.732, 7.792], [6.03, 9.548, 5.301], [9.42, 3.087, 6.051], [0.948, 4.583, 7.005], [9.185, 1.55, 6.611], [3.348, 5.159, 8.189], [4.774, 6.135, 14.774], [7.209, 9.273, 7.637], [2.166, 7.961, 5.897], [4.638, 2.313, 12.922], [0.197, 8.548, 9.103], [6.549, 6.3, 12.185], [1.078, 0.036, 7.373], [4.611, 9.432, 7.48], [5.838, 8.989, 8.435], [5.655, 7.423, 8.823], [2.159, 7.86, 15.752], [5.77, 9.496, 17.999], [1.606, 4.31, 23.776], [3.259, 0.144, 16.037], [8.178, 4.202, 19.858], [4.045, 0.8, 23.826], [1.583, 9.692, 16.273], [8.277, 0.782, 19.945], [1.641, 2.563, 21.82], [2.183, 2.093, 14.527], [1.605, 0.809, 23.773], [6.857, 7.804, 23.777], [0.811, 9.937, 14.46], [5.482, 4.304, 22.303], [0.234, 4.306, 22.301], [8.15, 6.053, 23.401], [0.675, 2.897, 18.218], [7.021, 2.486, 19.68], [8.604, 2.463, 18.118], [9.561, 4.315, 18.363], [5.333, 1.397, 15.931], [4.047, 4.302, 23.827], [5.482, 0.802, 22.304], [9.295, 0.805, 23.829], [0.49, 0.806, 20.064], [1.643, 9.554, 21.819], [0.618, 6.048, 18.017], [9.298, 4.304, 23.826], [8.629, 6.108, 18.495], [8.179, 7.952, 19.947], [9.614, 2.557, 22.011], [3.038, 7.743, 19.974], [8.317, 6.265, 14.269], [8.149, 9.552, 23.402], [9.619, 9.558, 22.013], [4.366, 2.552, 22.013], [7.046, 9.644, 19.678], [2.992, 4.259, 19.741], [6.892, 6.055, 21.818], [9.617, 6.055, 22.007], [0.425, 4.423, 20.179], [4.505, 7.761, 18.467], [5.843, 6.234, 18.182], [9.69, 0.808, 18.442], [8.148, 2.554, 23.404], [4.367, 9.551, 22.011], [6.893, 9.549, 21.82], [6.857, 4.306, 23.774], [1.607, 7.803, 23.77], [4.472, 0.75, 17.686], [1.643, 6.051, 21.814], [9.608, 7.839, 18.486], [0.587, 9.436, 18.111], [4.367, 6.052, 22.01], [0.231, 0.808, 22.303], [5.77, 0.718, 20.246], [3.188, 9.35, 18.04], [5.759, 4.312, 20.198], [1.976, 9.527, 19.678], [2.01, 2.558, 19.741], [9.299, 7.802, 23.823], [5.665, 7.879, 20.172], [0.234, 7.804, 22.298], [5.485, 7.802, 22.304], [2.898, 6.052, 23.399], [2.897, 2.554, 23.402], [4.047, 7.802, 23.827], [7.064, 6.01, 19.741], [2.898, 9.551, 23.401], [6.891, 2.553, 21.821], [6.854, 0.803, 23.774], [1.879, 5.99, 19.691], [1.57, 3.969, 13.75], [0.634, 1.111, 16.654], [4.139, 6.587, 13.242], [5.273, 7.393, 15.61], [7.147, 8.699, 16.072], [1.876, 5.976, 16.351], [9.137, 4.765, 16.396], [0.461, 6.209, 10.839], [4.742, 8.379, 11.55], [4.109, 1.147, 14.452], [0.472, 7.778, 20.12], [10.37, 2.64, 13.035], [2.976, 2.395, 17.511], [3.049, 0.836, 19.612], [5.653, 2.32, 18.257], [7.551, 10.297, 14.722], [2.195, 8.223, 13.494], [1.31, 0.84, 13.059], [4.591, 4.298, 18.058], [8.537, 9.642, 18.04]]}, "structure_after_r2SCAN": {"cell_angstrom": [10.5, 10.5, 29.0], "elements": "O O O Si O Si Si Si O O O O O O Si O Si Si O O O O O O Si O Si O O Si Si Si O Si O O O Si Si O O O O O O O O Si O O O Si O Si O O O O O O Si O Si O Si O Si O Si O Si O O O O O O O Hf O O O O O O Hf Hf Hf O Hf O Hf O O Hf O O O O O O O O O O Hf O O Hf O O O O Hf O Hf Hf O O O O Hf O Hf O O Hf O O O Hf Hf O O Hf Hf Hf Hf O Hf Hf O O Hf Sn O O O Ca Sn O Ca O Sn O O O O O O Ca Sn Ca O", "tags": "10100011111111100111100011000101010111110011101110101110000000100111000011211211212212221111122212121121122211221111222221211221111121222221222111111111111111111111", "positions_angstrom": [[2.439, 5.352, 14.887], [4.009, 0.845, 5.768], [0.715, 3.88, 16.251], [4.506, 9.771, 5.882], [3.148, 3.468, 6.235], [2.521, 4.906, 6.831], [4.664, 5.974, 8.951], [8.405, 2.995, 9.111], [2.073, 2.14, 11.542], [-0.129, 7.541, 12.359], [8.143, 1.495, 12.617], [8.366, 9.384, 12.371], [2.895, 10.315, 13.29], [5.129, 4.991, 14.194], [3.703, 2.01, 11.519], [4.399, 2.02, 8.128], [7.486, 9.611, 6.074], [5.255, 3.082, 9.103], [8.557, 7.418, 16.299], [4.024, 0.548, 10.874], [6.041, 10.452, 12.412], [7.993, 0.663, 5.933], [10.472, 0.589, 6.317], [8.596, 8.468, 5.66], [5.154, 9.958, 11.18], [4.051, 6.154, 10.427], [9.773, 7.464, 6.215], [3.448, 8.718, 5.171], [9.188, 4.302, 8.345], [0.738, 2.485, 17.077], [3.411, 1.947, 6.83], [6.517, 5.309, 13.371], [0.634, 7.739, 5.326], [8.522, 3.019, 12.278], [2.069, 1.305, 7.488], [2.364, 6.153, 17.861], [-0.29, 5.801, 14.841], [7.513, 10.54, 13.129], [9.734, 8.897, 11.726], [6.821, 2.641, 9.176], [2.666, 6.396, 6.123], [0.243, 10.16, 8.713], [9.383, 8.423, 10.164], [4.46, 3.073, 10.514], [7.327, 4.068, 12.689], [9.349, 5.873, 6.143], [5.981, 9.807, 9.802], [8.608, 5.978, 15.547], [1.285, 7.671, 9.732], [8.902, 1.745, 8.211], [5.622, 4.678, 8.76], [9.834, 4.478, 6.856], [0.359, 10.084, 11.604], [4.571, 6.921, 11.745], [8.862, 3.231, 10.665], [1.863, 9.152, 7.011], [10.144, 7.732, 7.792], [6.03, 9.548, 5.301], [9.42, 3.087, 6.051], [0.948, 4.583, 7.005], [9.185, 1.55, 6.611], [3.348, 5.159, 8.189], [3.933, 6.103, 14.48], [7.209, 9.273, 7.637], [2.166, 7.961, 5.897], [4.351, 2.229, 13.006], [0.144, 8.576, 9.102], [6.024, 6.335, 12.184], [1.078, 0.036, 7.373], [4.611, 9.432, 7.48], [5.838, 8.989, 8.435], [5.655, 7.423, 8.823], [1.282, 7.987, 15.63], [4.91, 9.402, 18.023], [0.673, 4.302, 23.768], [2.537, 0.413, 16.072], [7.306, 4.2, 19.868], [3.112, 0.793, 23.818], [0.884, 9.879, 16.238], [7.416, 0.742, 19.955], [0.708, 2.556, 21.811], [1.834, 2.302, 14.264], [0.672, 0.802, 23.764], [5.925, 7.797, 23.769], [0.421, 10.198, 14.316], [4.55, 4.296, 22.295], [-0.698, 4.299, 22.292], [7.218, 6.045, 23.392], [-0.15, 2.824, 18.413], [6.165, 2.498, 19.683], [7.788, 2.445, 18.143], [8.713, 4.298, 18.447], [4.99, 0.795, 16.04], [3.115, 4.295, 23.819], [4.55, 0.794, 22.296], [8.363, 0.798, 23.82], [-0.364, 0.752, 20.067], [0.71, 9.547, 21.81], [-0.204, 6.125, 17.991], [8.366, 4.297, 23.818], [7.743, 6.077, 18.404], [7.32, 7.904, 19.913], [8.681, 2.55, 22.002], [2.142, 7.708, 19.937], [7.575, 6.084, 14.293], [7.216, 9.545, 23.394], [8.686, 9.55, 22.005], [3.433, 2.545, 22.005], [6.183, 9.59, 19.71], [2.075, 4.254, 19.806], [5.96, 6.048, 21.809], [8.684, 6.048, 21.999], [-0.532, 4.558, 20.158], [3.649, 7.756, 18.51], [4.963, 6.24, 18.2], [8.802, 0.761, 18.489], [7.215, 2.547, 23.395], [3.435, 9.544, 22.002], [5.961, 9.542, 21.811], [5.925, 4.299, 23.765], [0.674, 7.796, 23.762], [3.778, 0.708, 17.852], [0.711, 6.044, 21.806], [8.747, 7.813, 18.428], [-0.287, 9.475, 18.015], [3.435, 6.045, 22.002], [-0.701, 0.801, 22.295], [4.852, 0.689, 20.098], [2.294, 9.331, 17.972], [4.876, 4.263, 20.18], [1.05, 9.473, 19.662], [1.256, 2.442, 19.87], [8.366, 7.795, 23.815], [4.786, 7.879, 20.183], [-0.698, 7.796, 22.29], [4.553, 7.794, 22.295], [1.966, 6.044, 23.391], [1.965, 2.547, 23.394], [3.115, 7.794, 23.819], [6.216, 6.006, 19.738], [1.966, 9.544, 23.393], [5.958, 2.546, 21.812], [5.922, 0.796, 23.765], [0.984, 5.959, 19.733], [0.884, 4.015, 14.288], [-0.113, 1.203, 16.61], [3.479, 6.622, 12.939], [4.374, 7.317, 15.388], [6.275, 9.038, 16.024], [1.05, 6.216, 16.394], [8.476, 4.631, 16.39], [-0.048, 6.223, 10.589], [4.521, 8.504, 11.522], [3.764, 1.087, 14.54], [-0.425, 7.809, 20.07], [10.008, 3.321, 12.986], [2.22, 2.357, 17.729], [2.212, 0.719, 19.71], [4.875, 2.368, 18.16], [7.406, 10.316, 14.665], [1.739, 8.319, 13.408], [1.19, 0.878, 12.862], [3.734, 4.294, 18.258], [7.643, 9.605, 17.997]]}, "run_times": ["melt and quench of 2 cells with the learned potential PET-MAD, 64 runs (164 atoms): 2,916 to 5,098 s each on 4 vCPUs (AMD EPYC, Intel Xeon).", "r²SCAN relaxation, 128 runs (164 atoms): 119 to 1,020 s each on 16 vCPUs (AMD EPYC, Intel Xeon).", "HSE06 single point, 2 runs (164 atoms): 821 to 843 s each on 16 vCPUs (Intel Xeon)."]}